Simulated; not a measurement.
{"formula": "LiBr", "space_group": "Fm-3m", "property": "the elastic constants, and the bulk, shear and Young's moduli", "method": {"name": "small strains, starting from the crystal as relaxed in vdW-DF-cx", "program": "VASP 6.6.1", "run_in": "vdW-DF-cx", "as_run": ["VASP strained the relaxed crystal, in vdW-DF-cx."], "in_general": "The cell is strained slightly along each independent direction, its atoms are relaxed, and the elastic constants are read from the stresses, in the ground state's own method and magnetic order. The moduli are Hill's means for a dense polycrystal at 0 K. They say how a perfect crystal gives at first, and nothing of when it yields or breaks. Our DFT code, VASP or ABINIT gives the forces and stresses, and our own scripts fit the constants to them. Outside our DFT code they also relax the atoms, and they correct VASP's stress for its cutoff."}, "notes": ["VASP strained the relaxed crystal, in vdW-DF-cx."], "structure": {"cell": {"a": 5.449}, "sites": [["Li", "4a", 0, 0, 0], ["Br", "4b", 0.5, 0.5, 0.5]], "relaxed_in": "vdW-DF-cx", "starting_structure": "a measured one from the Crystallography Open Database"}, "values": {"bulk_modulus_in_GPa": 29, "shear_modulus_in_GPa": 20, "Young's_modulus_in_GPa": 48}, "notes_on_the_results": {"notes": ["Elastic constants in GPa (atoms relaxed under strains of about 1%): C₁₁ = 53.8, C₁₂ = 15.9, C₄₄ = 19.9.", "A polycrystal, by Hill's mean: bulk modulus 28.5 GPa, shear modulus 19.5 GPa, Young's modulus 47.7 GPa, Poisson's ratio 0.22."]}, "run_times": {"this_calculation": ["The learned potential PET-OMat, finite-difference Hessian to precondition DFT's relaxation, 2 runs (2 atoms): 1 s each on 4 vCPUs (AMD EPYC).", "VASP, vdW-DF-cx relaxation in a fixed cell for the elastic constants, 2 runs (2 atoms, 432 k-points, 1 step): 11 to 13 s each on 16 vCPUs (AMD EPYC).", "Together these used 6.5 vCPU-minutes."]}}